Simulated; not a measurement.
{"step": "Al(acac)I* → AlI* + acac*", "abbreviations": {"acac": "acetylacetonate, C5H7O2"}, "face": "NiAl(110)", "about": "Part of a network of reactions for the thermal atomic layer deposition of NiAl on itself. The slab was cut from the crystal at rev-vdW-DF2's lattice (a = 2.881 Å), and is 6.2 Å thick, with its lowest 50% of atoms held and Al and Ni outermost. In rev-vdW-DF2 it had the lowest surface energy of 8 endings of 5 low-index faces that aren't polar, each in its smallest cell, at chemical potentials midway between those of the film's equilibria with its two neighbouring solids. In rev-vdW-DF2's tests of this slab with Cl, CO and an adatom, a finer k-mesh than the energies' moved an energy of adsorption by up to 0.02 eV (1.2%), a wider cell (where the site was the same) by 0.01 eV (1.1%), and more held layers by 0.04 eV (2.9%), where the percentages are of those energies' mean size.", "method": "Plane-wave PAW DFT in our DFT code. rev-vdW-DF2 made the structures and vibrations, from starts that learned potentials proposed, and r²SCAN+rVV10, optB88-vdW and RPBE are single points on those structures. optB88-vdW is close kin to rev-vdW-DF2, so their agreement shows little, and RPBE has no dispersion, so it binds large fragments too weakly. A star marks what is adsorbed. Each fragment is alone in its cell on a clean face, where a film that grows is crowded and rough. Energies are electronic, with no zero-point energy unless they say so. The slab is Al32Ni32, with its lowest 32 atoms held, in a cell of 0.94 nm² by 25 Å, with a dipole correction. Its k-mesh is 2×2 shifted for structures and 3×3 for energies, which are extrapolated from a Gaussian smearing of 0.2 eV. Each energy had a search for lower electronic states. rev-vdW-DF2's also tested for a magnet, and the other methods have spin only where it found one. Wavenumbers are with the slab held still, so by the reduced mass the stretch of a bond to one of its atoms is too low, by up to about half where that atom is much the lighter. Reactants and products are each at their lowest found, and apart, from runs that aren't among those timed here. Atoms count as bonded within 1.22 times the sum of their covalent radii plus 0.1 Å, and hollows of different stacking aren't told apart.", "search": "The learned potential PET-MAD began 32 scans, and refined the lowest, which it also tried at 24 other places. Another learned potential climbed from 32 copies of the lowest tops. DFT tried 4 of the lowest paths, and a lower one may exist. Moves between sites and conformers are taken to be faster than the step. One calculator jumped between all these structures, which is the likely cause of any warning on its trajectory's energy.", "known_errors": ["Against 15 barriers of small molecules on Ru, Rh, Ir and NiAl, derived from measurements (three are those of functionals that match molecular beams, one of them RPBE), the mean absolute error was 0.41 eV (46% of the mean size) in rev-vdW-DF2, 0.50 (55%) in r²SCAN+rVV10, 0.35 (39%) in optB88-vdW and 0.16 (18%) in RPBE. On average rev-vdW-DF2 put the 7 from the gas 0.56 eV (77%) too low, the 5 splittings on the surface 0.29 eV (31%) too low and the 3 recombinations 0.28 eV (22%) too high. In rev-vdW-DF2, 29 differences between them of over 0.2 eV (0.87 on average) were 58% off, and 86% had the right sign. So rev-vdW-DF2 missed our pass mark (0.2 eV and 25%, with differences under 50% off and 85% right in sign). RPBE met it. Trends between faces are barely tested. No measured case had a halogen, a precursor or a large ligand, or was on Mo or a silicide.", "In all 26 whole reactions that were checked against tabulated enthalpies (of metal halides, carbonyls and RuO₄), all four methods put the way from the gaseous precursor to the film too far uphill, by a mean 1.6 to 1.9 eV a molecule (47% to 57% of the mean size). Their spread doesn't show this error, and how it's shared among the steps is unknown.", "A random 162 steps were searched again on PET-MAD alone, about three times as hard and from another seed. In rev-vdW-DF2 its top was over 0.1 eV lower (about 14% of a typical barrier) in 24, and that much higher in 11. Only 10 of the lower ones were converged saddles that lead to the products, and those were at most 0.5 eV lower.", "As a test of the program alone, VASP made r²SCAN+rVV10 single points on the same structures for 1099 steps of smaller fragments without spin. Its barriers differed from our DFT code's by a mean 0.004 eV (0.6% of their mean size), and by at most 0.03."], "outcome": "The top is a saddle that was converged on DFT's forces, with a negative curvature along its mode. DFT relaxations from its two sides gave the structures before and after it. Those could stop at 0.05 eV/Å, so either may be a shelf and no true minimum.", "top_above_the_reactants_eV": {"rev-vdW-DF2": 1.07, "r²SCAN+rVV10": 1.22, "optB88-vdW": 1.07, "RPBE": 1.25, "range": "0.18 eV, 16% of their mean size (0.15 eV without RPBE)"}, "reaction_energy_eV": {"rev-vdW-DF2": 1.07, "r²SCAN+rVV10": 1.1, "optB88-vdW": 1.07, "RPBE": 0.94, "range": "0.16 eV, 15% of their mean size (0.03 eV without RPBE)", "signs": "agree"}, "rates": {"about": "By transition-state theory, at kT/h over the highest in free energy of the top and the two sides, with no tunnelling, diffusion or count of equivalent paths. Where two fragments meet, a constant is per site, and is to be multiplied by both coverages. The adsorbate's atoms vibrate harmonically on a rigid slab, with imaginary modes and those under 50 cm⁻¹ raised to that, which understates the entropy of what is loosely bound.", "°C": [200, 300, 400], "forward": {"rev-vdW-DF2_zero_point_change_to_the_top_eV": -0.04, "rev-vdW-DF2_prefactor_over_the_top_at_300_°C_per_s": "1.1e+12", "log10_rate_constant_per_s": {"rev-vdW-DF2": [1.0, 3.0, 4.3], "r²SCAN+rVV10": [-0.5, 1.7, 3.3], "optB88-vdW": [1.0, 3.0, 4.4], "RPBE": [-0.8, 1.4, 3.0], "range": [1.8, 1.6, 1.4], "range_without_RPBE": [1.5, 1.3, 1.1]}}, "backward": {"rev-vdW-DF2_zero_point_change_to_the_top_eV": -0.02, "rev-vdW-DF2_prefactor_over_the_top_at_300_°C_per_s": "5.6e+11", "log10_rate_constant_per_s": {"rev-vdW-DF2": [11.9, 11.9, 11.8], "r²SCAN+rVV10": [10.7, 10.9, 11.0], "optB88-vdW": [12.0, 11.9, 11.9], "RPBE": [8.6, 9.2, 9.5], "range": [3.4, 2.7, 2.4], "range_without_RPBE": [1.3, 1.0, 0.9]}}}, "in_rev-vdW-DF2": {"apart": {"Al(acac)I*": "Al to 1 Al and 1 Ni; I to 1 Al", "AlI*": "Al to 2 Al and 2 Ni", "acac*": "O to 1 Al (×2)"}, "along_the_path": {"before": {"eV_against_the_top_on_the_structures_mesh": -1.06, "parting_Al1–O15_Å": 1.84, "bonded": "Al to 2 Al and 1 Ni"}, "top": {"eV_against_the_top_on_the_structures_mesh": 0.0, "parting_Al1–O15_Å": 2.52, "bonded": "Al to 2 Al and 2 Ni; O to 2 Al; O to 1 Al"}, "after": {"eV_against_the_top_on_the_structures_mesh": -0.17, "parting_Al1–O15_Å": 3.69, "bonded": "Al to 2 Al and 2 Ni; O to 1 Al (×2)"}}, "at_the_top": {"bonds_to_the_slab_Å": {"Al1–Ni(s)": [2.29, 2.46], "Al1–Al(s)": [2.77, 2.89], "O7–Al(s)": [1.98, 2.13], "O15–Al(s)": [1.95]}, "own_bonds_Å": {"C2–C6": 1.48, "C6–O7": 1.32, "C6–C8": 1.4, "C8–C10": 1.4, "C10–C11": 1.49, "C10–O15": 1.31, "Al1–I16": 2.54}, "bader_charge_e": -0.44, "bader_charges_e": {"Al1": 1.42, "C2": 0.0, "C6": 0.64, "O7": -1.38, "C8": -0.02, "C10": 0.68, "C11": 0.01, "O15": -1.34, "I16": -0.72}, "work_function_eV": {"clean": 4.89, "with_it": 3.96}, "d_band_centre_of_the_bonded_atoms_when_clean_eV": -1.53, "largest_move_of_a_slab_atom_Å": 0.47, "wavenumbers_cm-1": "75i 21 30 57 69 85 100 127 133 143 166 169 178 212 221 277 389 412 433 500 524 612 647 789 920 928 994 997 1007 1011 1161 1271 1299 1344 1345 1381 1398 1411 1422 1459 1529 2851 2919 2958 2978 3049 3050 3113", "structure_Å": "Al1 0.00 0.00 1.75; C2 -5.78 -2.91 3.31; H3 -5.42 -3.95 3.32; H4 -6.16 -2.63 4.30; H5 -6.61 -2.88 2.57; C6 -4.70 -2.00 2.85; O7 -4.17 -2.27 1.67; C8 -4.29 -0.88 3.58; H9 -4.84 -0.66 4.50; C10 -3.23 -0.04 3.24; C11 -2.91 1.17 4.06; H12 -3.58 1.28 4.92; H13 -3.00 2.06 3.40; H14 -1.86 1.14 4.40; O15 -2.46 -0.24 2.20; I16 0.78 -0.34 4.14; Al(s) -1.46 1.47 -0.10; Al(s) 2.01 -1.00 -0.06; Ni(s) 1.02 1.32 -0.05; Ni(s) -0.54 -1.02 -0.23; Al(s) -4.68 -3.32 0.08; Al(s) -2.99 -0.96 0.46"}}, "run_times": ["a search for a fragment's poses with the learned potential PET-MAD (80 atoms): 707 s on 16 vCPUs (AMD EPYC).", "a search for a step's saddles with the learned potential PET-MAD (80 atoms): 2,610 s on 16 vCPUs (AMD EPYC).", "rev-vdW-DF2 search for a saddle and its ends in our DFT code, with the learned potential PET-MAD choosing the steps, 2 runs (80 atoms): 712 to 863 s each on 16 vCPUs (AMD EPYC).", "rev-vdW-DF2 relaxation of a slab in our DFT code (64 atoms): 23 s on 16 vCPUs (AMD EPYC).", "rev-vdW-DF2 single point on a slab in our DFT code, with a search for lower electronic states, 3 runs (64 to 80 atoms): 12 to 274 s each on 16 vCPUs (AMD EPYC).", "r²SCAN+rVV10 single point on a slab in our DFT code, with a search for lower electronic states, 2 runs (64 to 80 atoms): 68 to 87 s each on 16 vCPUs (AMD EPYC).", "optB88-vdW single point on a slab in our DFT code, with a search for lower electronic states, 2 runs (64 to 80 atoms): 25 to 41 s each on 16 vCPUs (AMD EPYC).", "RPBE single point on a slab in our DFT code, with a search for lower electronic states, 2 runs (64 to 80 atoms): 17 to 33 s each on 16 vCPUs (AMD EPYC).", "searches for saddles and their ends with a learned potential, and not DFT (80 atoms): 27 s on one shared H100.", "rev-vdW-DF2 force constants of an adsorbate by finite differences in our DFT code, 3 runs (80 atoms): 293 to 374 s each on 16 vCPUs (AMD EPYC)."]}